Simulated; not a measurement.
{"formula": "LuAgSn", "space_group": "P6_3mc", "property": "band gap", "method": {"name": "HSE06, without phonons or spin–orbit coupling, but for the values that name the coupling", "program": "dft", "known_error": "In our tests HSE06 closed several narrow gaps, of up to 0.3 eV, and an optical one of 0.75 eV. A zero can also be false where the real crystal has a lower symmetry."}, "values": {"band_gap_eV": 0.0, "band_gap_with_spin_orbit_eV": 0.0}, "structure": {"cell": {"a": 4.654, "c": 7.287}, "sites": [["Lu", "2a", 0, 0, 0], ["Ag", "2b", "1/3", "2/3", 0.178], ["Sn", "2b", "1/3", "2/3", 0.7788]], "relaxed_in": "r²SCAN", "starting_structure": "a calculated one from the Materials Project"}, "ground_state": {"method": "r²SCAN", "program": "dft", "energy_above_hull_meV_per_atom": 0, "band_gap_eV": 0.0, "band_gap_with_spin_orbit_eV": 0.0, "magnetic_order": "none"}, "notes_on_the_results": {"notes": ["When HSE06 is made self-consistent with spin–orbit coupling, there is still no gap."]}, "run_times": {"this_property": ["HSE06 single point with band energies (6 atoms, 144 k-points, bands at 1 k-point): 41 s on 16 vCPUs (AMD EPYC).", "r²SCAN+SOC single point with band energies (6 atoms, 245 k-points, with a search for the band edges over many further k-points): 19 s on 16 vCPUs (AMD EPYC).", "HSE06+SOC single point with band energies (6 atoms, 144 k-points, bands at 1 k-point): 2.5 min on 32 vCPUs (AMD EPYC).", "Together these used 97 vCPU-minutes."]}}